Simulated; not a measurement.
{"formula": "KAl(CO3)(OH)2", "space_group": "Cmcm", "property": "Seebeck coefficient against doping and temperature", "of": {"carriers": "holes"}, "method": {"name": "Boltzmann equation at a constant relaxation time, on HSE06's bands with spin–orbit coupling, as our own script fitted them to its levels and r²SCAN's", "program": "The DFT code and BoltzTraP2 26.3.1", "known_error": "In our only tests with gaps over 1 eV in r²SCAN, on three oxides and TiCoSb, whose gaps reach 2.2 eV, it fell short of all 14 measured coefficients, typically by a third."}, "notes": ["BoltzTraP2 interpolated the bands from 88 k-points that symmetry leaves distinct, and misses further points near the edges by about 2 meV.", "Each mass is that of one parabolic band with as many holes and the same conductivity or Seebeck coefficient.", "The values without an axis are for grains of all orientations side by side.", "While one sign of carrier conducts, the coefficient depends on how the relaxation time changes with energy, and not on its length. The second set of values has scattering in proportion to the density of states, which in doped crystals missed measurements by more, nearly always falling short, and sometimes had the wrong sign.", "Doping only moves the Fermi level in the static crystal's bands, which is crude at 10²¹ per cm³. Phonon drag and polarons are left out, and whether the crystal can be so doped or so heated isn't calculated.", "The remaining notes are on the crystal's structure and ground state.", "The gap in r²SCAN is typically 20 to 30% too narrow, by our tests."], "caution": "Some of these results are doubtful; see the notes after them.", "values": {"net_doping_per_cm3": [1e+18, 1e+19, 1e+20, 1e+21], "seebeck_coefficient_microvolt_per_K": {"300 K": [676, 478, 284, 116], "600 K": [765, 566, 369, 178], "900 K": [806, 608, 410, 214]}, "seebeck_coefficient_with_scattering_by_density_of_states_microvolt_per_K": {"300 K": [609, 411, 217, 54], "600 K": [704, 506, 308, 120], "900 K": [758, 560, 362, 167]}, "seebeck_coefficient_by_axis_microvolt_per_K": {"a": {"300 K": [668, 470, 274, 104], "600 K": [763, 564, 367, 180], "900 K": [813, 615, 417, 223]}, "b": {"300 K": [678, 480, 286, 118], "600 K": [767, 569, 372, 180], "900 K": [806, 608, 409, 212]}, "c": {"300 K": [677, 479, 285, 118], "600 K": [762, 564, 366, 173], "900 K": [805, 607, 408, 212]}}, "conductivity_over_relaxation_time_1e18_per_ohm_m_s": {"300 K": [0.006, 0.06, 0.59, 4.8], "600 K": [0.0037, 0.037, 0.37, 3.2], "900 K": [0.0024, 0.024, 0.24, 2.2]}, "conductivity_over_relaxation_time_by_axis_1e18_per_ohm_m_s": {"a": {"300 K": [0.0028, 0.028, 0.27, 2.1], "600 K": [0.0016, 0.016, 0.16, 1.4], "900 K": [0.0011, 0.011, 0.11, 0.97]}, "b": {"300 K": [0.0085, 0.085, 0.83, 6.8], "600 K": [0.0053, 0.053, 0.52, 4.6], "900 K": [0.0035, 0.035, 0.35, 3.1]}, "c": {"300 K": [0.0068, 0.068, 0.66, 5.5], "600 K": [0.0042, 0.042, 0.41, 3.6], "900 K": [0.0027, 0.027, 0.27, 2.4]}}, "fermi_level_below_the_valence_band_top_eV": {"300 K": [-0.14, -0.08, -0.02, 0.06], "600 K": [-0.35, -0.23, -0.11, 0.02], "900 K": [-0.59, -0.41, -0.23, -0.05]}, "conductivity_mass_in_electron_masses": {"300 K": [4.7, 4.7, 4.8, 5.9], "600 K": [7.6, 7.6, 7.7, 8.9], "900 K": [12, 12, 12, 13]}, "seebeck_mass_in_electron_masses": {"300 K": [4.1, 4.1, 4.1, 4.3], "600 K": [4.1, 4.1, 4.1, 3.9], "900 K": [3.8, 3.8, 3.8, 3.6]}, "highest_power_factor_over_relaxation_time_1e10_W_per_m_K2_s": {"300 K": 6.9, "600 K": 10, "900 K": 9.9}, "doping_at_that_power_factor_per_cm3": {"300 K": 5e+20, "600 K": 9e+20, "900 K": 1e+21}, "seebeck_coefficient_at_that_power_factor_microvolt_per_K": {"300 K": 155, "600 K": 187, "900 K": 214}, "gap_of_these_bands_eV": 7.22}, "structure": {"cell": {"a": 6.272, "b": 11.956, "c": 5.641}, "sites": [["K", "4c", 0, 0.3419, 0.25], ["Al", "4a", 0, 0, 0], ["H", "8g", 0.2127, 0.5803, 0.25], ["C", "4c", 0, 0.788, 0.25], ["O", "4c", 0, 0.6819, 0.25], ["O", "8f", 0, 0.1584, 0.5505], ["O", "8g", 0.1998, 0.0131, 0.25]], "relaxed_in": "r²SCAN", "starting_structure": "a calculated one from the Materials Project"}, "ground_state": {"method": "r²SCAN", "program": "dft", "energy_above_hull_meV_per_atom": 0, "magnetic_order": "none"}, "notes_on_the_results": {"notes": ["The bands are r²SCAN's, corrected by a fit to HSE06's own levels at 38 k-points. Near the edges the fit misses a point that is left out of it by about 3 meV, on average.", "The bands have a gap of 7.22 eV, against a gap of 5.99 eV in r²SCAN with spin–orbit coupling.", "Within 0.3 eV of their top, the valence bands have maxima at Γ (one valley), at Γ (one valley, 0.19 eV lower) and at the zone-boundary point k = (0, 0, 0.5) (one valley, 0.19 eV lower). Here k is in the reciprocal axes of the conventional cell. Valleys with a barrier of under 15 meV between them count as one.", "The highest power factor is sought among the dopings of 10¹⁷ to 10²¹ per cm³ that give the coefficient the carriers' own sign, and leave the Fermi level within 0.5 eV of the gap. At 900 K it is still rising at one of those limits."]}, "run_times": {"this_property": ["r²SCAN+SOC single point with band energies, 5 runs (20 atoms, 48 k-points): from 8 s (bands at 4 k-points) to 16 s (bands at 49 k-points) on 16 vCPUs (AMD EPYC), summing to 54 s.", "Gaussian-process model of a hybrid's correction to the bands, 3 runs: 1 s each on 4 vCPUs (Intel Xeon), summing to 3 s.", "HSE06+SOC single point with band energies, 2 runs (20 atoms, 3×3×3 k-mesh, light settings): 61 s (bands at 12 k-points) and 66 s (bands at 18 k-points) on 16 vCPUs (AMD EPYC).", "BoltzTraP2, band interpolation and Boltzmann transport (20 atoms, 12 bands, 88 irreducible k-points): 5 s on 4 vCPUs (Intel Xeon).", "BoltzTraP2, band interpolation and search for valleys (20 atoms, 12 bands, 88 irreducible k-points): 2 s on 4 vCPUs (Intel Xeon).", "Together these used 49 vCPU-minutes."]}}